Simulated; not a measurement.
{"formula": "Rb3Cd2PdF9", "space_group": "P-3m1", "property": "refractive index and optical absorption", "method": {"name": "r²SCAN by independent particles, moved to HSE06's gap, without excitons, local fields, phonons or spin–orbit coupling", "program": "dft", "known_error": "We have no test on magnets, and in our tests on 54 other crystals with direct gaps over 1.2 eV, it missed the refractive index measured below the gap by 3% on average."}, "notes": ["In a magnet one shift for all transitions is crude, and those within an ion's own shell, which colour many such crystals, are missing.", "The onsets share the error of HSE06's gap. In our one test on a magnet of a 4d or 5d metal HSE06's gap was about 2 eV wider than the measured one, and in 44 magnetic insulators of 3d metals it missed by 0.7 eV on average.", "The remaining notes are on the crystal's structure and ground state.", "r²SCAN can choose the wrong magnetic order, or give one to a crystal that really has none."], "caution": "Some of these results are doubtful; see the notes after them.", "structure": {"cell": {"a": 6.198, "c": 7.596}, "sites": [["Rb", "1a", 0, 0, 0], ["Rb", "2d", "1/3", "2/3", 0.3375], ["Cd", "2d", "1/3", "2/3", 0.8315], ["Pd", "1b", 0, 0, 0.5], ["F", "3e", 0.5, 0, 0], ["F", "6i", 0.1653, 0.8347, 0.664]], "relaxed_in": "r²SCAN", "starting_structure": "a calculated one from the Alexandria database"}, "values": {"refractive_index_at_long_wavelengths": 1.55, "electronic_permittivity": 2.4, "refractive_index_at_589_nm": 1.57, "refractive_index_at_589_nm_by_polarisation": {"across c": 1.57, "along c": 1.56}, "birefringence_at_long_wavelengths": 0.013, "birefringence_at_589_nm": 0.019, "abbe_number": 39, "onset_of_direct_absorption_at_1_per_μm_eV": 3.85, "onset_above_band_gap_eV": 0.2, "onset_of_direct_absorption_at_10_per_μm_eV": 4.1, "direct_absorption_at_589_nm_per_μm": 0, "efficiency_of_an_ideal_solar_cell_0.5_μm_thick_by_direct_absorption_percent": 0.2}, "ground_state": {"method": "r²SCAN", "program": "dft", "energy_above_hull_meV_per_atom": 13, "magnetic_order": "antiferromagnetic"}, "notes_on_the_results": {"notes": ["Every transition is moved up by 1.69 eV, which makes the least direct gap 3.74 eV, as in HSE06. The band gap in HSE06 is 3.65 eV, and without phonons nothing is absorbed between the two.", "The transition across r²SCAN's least direct gap is weak: its Kane energy 2|p|²/m is 0.02 eV, as a mean over polarisations (0.03 across c and 0.00 along c). No transition at that point up to 3.0 eV higher has a mean Kane energy of 1 eV.", "Some polarisation reaches 1 per μm at 3.84 eV, and at 4.08 eV all of them do, a spread of 0.24 eV. By axis, it is first reached at 3.84 eV across c and 4.08 eV along c.", "Up to 11 eV, the mean ε₂, smoothed by 0.1 eV, has 5 peaks, of which the lowest in energy and the most prominent are 0.58 at 4.1 eV, 1.1 at 5.9 eV, 0.99 at 6.7 eV and 1.1 at 8.3 eV.", "The order of its spins splits polarisations that the given structure makes alike, so the spread of the onsets is unsure, and the birefringence may owe something to that order.", "The remaining notes are on the crystal's structure and ground state.", "A non-collinear magnetic order, of which none was calculated, is likely to be lower.", "Without a U, the gap in r²SCAN of a compound with moments on an open d shell can be several times too narrow."]}, "run_times": {"this_property": ["HSE06 single point with band energies (30 atoms, 24 k-points, bands at 5 k-points, spin-polarised): 2.0 min on 32 vCPUs (Intel Xeon).", "r²SCAN single point with independent-particle optics (30 atoms, 72 k-points, 260 bands, k·p interpolation between the k-points, spin-polarised): 3.4 min on 16 vCPUs (Intel Xeon).", "r²SCAN single point with independent-particle optics (30 atoms, 72 k-points, 1 k-point for the optics, 55 empty bands, spin-polarised): 65 s on 16 vCPUs (Intel Xeon).", "Together these used 2.2 vCPU-hours."]}}